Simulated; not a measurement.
{"formula": "SrMg2Al2N4", "space_group": "Cm", "property": "dielectric response", "method": {"name": "r²SCAN perturbation theory, at 0 K", "program": "dft", "known_error": "In our tests against measurements, in r²SCAN, electronic permittivities of main-group and closed-shell compounds were typically 4% too high (65 crystals), and static ones under 20 were 4% off (85, mostly measured at room temperature)."}, "notes": ["The indices and the reflectance, at normal incidence, hold well below the gap and above the vibrations, and the polarisability is by Clausius and Mossotti's relation. A single permittivity is a mean over directions, and the single index and the reflectance follow from the mean electronic permittivity. The principal indices are listed lowest first, and the birefringence is their spread.", "Tensors have x along a and y in the plane of a and b, and a Born tensor is that of the atom at its site's listed position, with a row for each direction of the field. An element's sites are numbered in the structure's order.", "The listed frequencies are harmonic, at Γ and transverse, with each degenerate set given once. Stability away from Γ wasn't calculated.", "The static permittivity is for a cell that keeps its shape, so it leaves out any part from a piezoelectric strain.", "The remaining notes are on the crystal's structure and ground state.", "The gap in r²SCAN is typically 20 to 30% too narrow, by our tests."], "caution": "Some of these results are doubtful; see the notes after them.", "structure": {"cell": {"a": 11.489, "b": 3.316, "c": 8.168, "beta": 134.59}, "sites": [["Sr", "2a", 0, 0, 0], ["Mg", "2a", 0.1788, 0, 0.5511], ["Mg", "2a", 0.6438, 0, 0.8252], ["Al", "2a", 0.3765, 0, 0.1855], ["Al", "2a", 0.8151, 0, 0.4577], ["N", "2a", 0.2653, 0, 0.871], ["N", "2a", 0.4005, 0, 0.6285], ["N", "2a", 0.5988, 0, 0.347], ["N", "2a", 0.7996, 0, 0.2108]], "relaxed_in": "r²SCAN", "starting_structure": "a calculated one, made by putting other elements into a structure from the Materials Project or the Crystallography Open Database and relaxing it with the learned potential PET-OMat"}, "values": {"static_permittivity": 13.8, "electronic_permittivity": 4.82, "ionic_permittivity": 9.02, "refractive_index": 2.2, "principal_refractive_indices": [2.158, 2.205, 2.223], "birefringence": 0.065, "reflectance_below_the_gap": 0.14, "electronic_polarisability_Å3_per_formula_unit": 14.8, "static_permittivity_tensor": [[13.5, 0, 0.8], [0, 13.2, 0], [0.8, 0, 14.9]], "electronic_permittivity_tensor": [[4.92, 0, 0.04], [0, 4.66, 0], [0.04, 0, 4.89]], "born_charges_e": [{"site": "Sr", "mean": 2.63, "tensor": [[2.65, 0, 0], [0, 2.56, 0], [-0.01, 0, 2.67]]}, {"site": "Mg1", "mean": 1.76, "tensor": [[1.82, 0, 0.03], [0, 1.61, 0], [-0.06, 0, 1.86]]}, {"site": "Mg2", "mean": 1.71, "tensor": [[1.61, 0, 0.08], [0, 1.64, 0], [0.1, 0, 1.88]]}, {"site": "Al1", "mean": 2.44, "tensor": [[2.39, 0, -0.01], [0, 2.54, 0], [-0.08, 0, 2.39]]}, {"site": "Al2", "mean": 2.46, "tensor": [[2.63, 0, 0], [0, 2.64, 0], [0.01, 0, 2.11]]}, {"site": "N1", "mean": -2.71, "tensor": [[-2.58, 0, 0.09], [0, -2.57, 0], [0.22, 0, -2.96]]}, {"site": "N2", "mean": -2.74, "tensor": [[-2.5, 0, -0.1], [0, -3.08, 0], [-0.09, 0, -2.64]]}, {"site": "N3", "mean": -2.77, "tensor": [[-3.2, 0, -0.51], [0, -2.43, 0], [-0.45, 0, -2.68]]}, {"site": "N4", "mean": -2.79, "tensor": [[-2.81, 0, 0.42], [0, -2.92, 0], [0.34, 0, -2.63]]}], "infrared_active_frequencies_cm-1": [110, 134, 159, 201, 250, 271, 323, 327, 332, 355, 397, 417, 489, 507, 538, 547, 557, 561, 582, 586, 636, 667, 700, 775], "permittivity_that_each_adds": [1.53, 1.72, 1.08, 0.01, 0.0, 0.7, 0.26, 0.0, 0.0, 0.38, 0.12, 0.08, 0.08, 0.09, 0.43, 0.01, 0.88, 0.27, 0.12, 0.31, 0.44, 0.42, 0.05, 0.03], "other_optical_frequencies_cm-1": [], "highest_polar_longitudinal_frequency_cm-1": 815}, "ground_state": {"method": "r²SCAN", "program": "dft", "energy_above_hull_meV_per_atom": 14, "magnetic_order": "none"}, "notes_on_the_results": {"notes": ["The k-mesh may be coarse for the vibrations. It wasn't refined further, since a small error in their forces would change the static permittivity by under 4%.", "Of the 9.02 that the ions add to the mean permittivity, 1.72 comes from the vibration at 134 cm⁻¹ (kinetic energy 47% Sr, 28% N, 13% Al and 12% Mg), 1.53 from that at 110 cm⁻¹ (64% Sr, 13% N, 12% Al and 10% Mg) and 1.08 from that at 159 cm⁻¹ (59% Sr, 16% N, 14% Al and 11% Mg). The polar vibrations' mean frequency, weighted by what each adds and taken over inverse squares, is 176 cm⁻¹.", "The lowest optical vibration's kinetic energy is 64% Sr, 13% N, 12% Al and 10% Mg, and the highest one's 88% N.", "The remaining notes are on the crystal's structure and ground state.", "The crystal lies 14 meV per atom above another structure of this formula, one from our own calculations in space group P4/m."]}, "run_times": {"this_property": ["r²SCAN DFPT Γ-point phonons, permittivity and Born charges with their ground state (9 atoms, 81 k-points, further k-points of its own for the field's response): 11 s on 16 vCPUs (AMD EPYC)."]}}